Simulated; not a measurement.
{"formula": "RbPm(SeO4)2", "space_group": "P-3", "property": "band gap", "method": {"name": "HSE06, without phonons or spin–orbit coupling", "program": "our DFT code"}, "notes": ["Real 4f levels can lie within the gap, and absorb light below it.", "The remaining notes are on the crystal's structure and ground state.", "Pm is calculated as trivalent, with its 4f electrons held in the core, so their moment and levels are left out. Its PAW file is pslibrary's, regenerated with an added f projector that was set by agreement with VASP."], "values": {"band_gap_eV": 6.12, "gap_type": "direct", "valence_top_at": "Γ", "conduction_bottom_at": "Γ", "least_direct_gap_eV": 6.12}, "structure": {"cell": {"a": 5.516, "c": 8.453}, "sites": [["Rb", "1a", 0, 0, 0], ["Pm", "1b", 0, 0, 0.5], ["Se", "2d", "1/3", "2/3", 0.2563], ["O", "2d", "1/3", "2/3", 0.0656], ["O", "6g", 0.0876, 0.3622, 0.3264]], "relaxed_in": "r²SCAN", "starting_structure": "a calculated one from the Alexandria database"}, "ground_state": {"method": "r²SCAN", "program": "our DFT code", "energy_above_hull_meV_per_atom": 0, "band_gap_eV": 4.86, "magnetic_order_without_4f_moments": "none"}, "notes_on_the_results": {"on_the_method": {"known_error": "In our tests on 19 crystals other than halides to which it gave over 6 eV, HSE06 missed the measured gap, mostly an edge of absorption, by 0.65 eV on average, and was usually too narrow."}}, "run_times": {"this_property": ["Our DFT code, HSE06 single point (12 atoms, 24 k-points): 21 s on 16 vCPUs (Intel Xeon)."]}}